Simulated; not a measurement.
{"formula": "U2OsC2", "space_group": "I4/mmm", "property": "plasma frequency and Fermi velocity", "method": {"name": "r²SCAN", "program": "The DFT code and BoltzTraP2 26.3.1", "known_error": "In our tests on 28 metals, its plasma frequencies missed the measured ones by 13% in the median and were mostly too high, most of all in the magnets Fe and FeSn, at 1.7 and 2.6 times the measured."}, "notes": ["BoltzTraP2 interpolated the bands from 2210 irreducible k-points. The sums over the Fermi surface are at 300 K, without spin–orbit coupling. The plasma frequency is Drude's, unscreened. All electrons are taken to have one mean free path λ, which isn't calculated. Correlations that make electrons heavier are left out.", "In reality an actinide's 5f bands are much changed by spin–orbit coupling and by correlation, which are left out, so these figures are only a rough guide wherever those bands reach the Fermi level.", "These are the figures of the magnetic order that is given, and can change much with that order.", "The remaining notes are on the crystal's structure and ground state.", "A partly filled 5f shell has several states in r²SCAN, and a calculation can end in one that is up to 0.1 eV per atom above the lowest, with another gap and another ranking of the magnetic orders. In our tests, r²SCAN's volumes for metals with moments on uranium ran from 4% too small to 7% too large. In our tests against measurement, r²SCAN bound uranium's carbides too weakly, by 0.05 to 0.3 eV per atom, and most where they have least carbon.", "DFT can miss strong correlation in the 5f bands of uranium, so the real states at the Fermi level may be quite different.", "r²SCAN can give a metal moments that are too large, or that the real one lacks, and can choose the wrong order."], "caution": "The crystal's structure or ground state is in some doubt; see the notes after the results.", "structure": {"cell": {"a": 3.447, "c": 12.665}, "sites": [["U", "4e", 0, 0, 0.3544], ["Os", "2a", 0, 0, 0], ["C", "4e", 0, 0, 0.17]], "relaxed_in": "r²SCAN", "starting_structure": "a calculated one from the Materials Project"}, "values": {"plasma_frequency_eV": 2.63, "rms_fermi_velocity_1e5_m_per_s": 3.38, "resistivity_times_mean_free_path_1e-16_ohm_m2": 26.4, "lowest_plasma_frequency_eV": 0.63, "highest_plasma_frequency_eV": 3.2, "resistivity_times_mean_free_path_along_best_axis_1e-16_ohm_m2": 18.2, "resistivity_times_mean_free_path_along_worst_axis_1e-16_ohm_m2": 262}, "ground_state": {"method": "r²SCAN", "program": "dft", "energy_above_hull_meV_per_atom": 0, "magnetic_order": "antiferromagnetic"}, "notes_on_the_results": {"notes": ["The plasma frequency is 3.20 eV in the ab plane and 0.63 along c, with a root mean square of 2.63. On their own k-mesh, these sums have 0.35 states per eV and atom at the Fermi level.", "The resistivity times λ is 18.2 × 10⁻¹⁶ Ω m² in the ab plane and 262 along c, with a harmonic mean of 26.4.", "The remaining notes are on the crystal's structure and ground state.", "The ground state's moments on uranium are the spins alone, without the orbital moments that spin–orbit coupling brings. The real moments on uranium, and their order, may be quite different, and in many such metals they vanish.", "Spin–orbit coupling takes the ground state's density of states at the Fermi level from 0.41 to 0.58 per eV per atom. So large a change may come from a sharp peak, and is then unreliable."]}, "run_times": {"this_property": ["r²SCAN single point with band energies, 13 runs (10 atoms, 588 k-points, spin-polarised): from 37 s (bands at 63 k-points) to 72 s (bands at 552 k-points) on 16 vCPUs (AMD EPYC), summing to 12 min.", "BoltzTraP2, band interpolation and Boltzmann transport, 5 runs (10 atoms, 26 bands): from 8 s (63 irreducible k-points) to 57 s (2,210 irreducible k-points) on 4 vCPUs (AMD EPYC), summing to 98 s.", "Together these used 3.4 vCPU-hours."]}}